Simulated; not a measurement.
{"formula": "Sr6CaZr(BO3)6", "space_group": "R-3", "property": "lattice thermal conductivity", "of": {"temperature_K": 600}, "method": {"name": "the phonons' Boltzmann equation with three-phonon, four-phonon and isotope scattering, and wave-like tunnelling between branches, on forces from r²SCAN", "program": "The DFT code, phono3py 4.13 and FourPhonon 1.3, with our own scripts for the force constants", "known_error": "In our tests near 300 K, some in PBEsol, crystals that were too anharmonic for this method or had imaginary modes came out at 0.3 to 4 times the measured value."}, "notes": ["Sr and Ca are ordered here on sites with like surroundings, over which a real sample may mix them at random. The conductivity is the ordered model's. Scattering by disorder is left out, so the disordered alloy's may be several times lower, above all where it mixes unlike masses.", "An element's sites are numbered in the order in which the structure lists them.", "Wavevectors q are in the reciprocal axes of the conventional cell.", "The remaining notes are on the crystal's structure and ground state.", "The gap in r²SCAN is typically 20 to 30% too narrow, by our tests."], "caution": "Some of these results are doubtful; see the notes after them.", "values": {"conductivity_W_per_m_K": null}, "structure": {"cell": {"a": 12.298, "c": 9.349}, "sites": [["Sr", "18f", 0.0365, 0.4664, 0.3133], ["Ca", "3a", 0, 0, 0], ["Zr", "3b", 0, 0, 0.5], ["B", "18f", 0.0598, 0.1968, 0.2371], ["O", "18f", 0.006, 0.264, 0.1906], ["O", "18f", 0.0353, 0.8673, 0.1531], ["O", "18f", 0.0449, 0.1601, 0.3819]], "relaxed_in": "r²SCAN", "starting_structure": "a calculated one from the Materials Cloud three-dimensional crystals database, as copied in the data set Massive Atomic Diversity"}, "ground_state": {"method": "r²SCAN", "program": "dft", "energy_above_hull_meV_per_atom": 0, "magnetic_order": "none"}, "notes_on_the_results": {"notes": ["The conductivity isn't settled, since at 600 K the calculated widths of its phonons are on average 9.0% of their frequencies, and we trust this perturbation theory only up to 8%. Without four-phonon scattering, whose calculated rates are unsure once they are so high, the mean width would be 5.4%. The fitted force constants give no imaginary phonon.", "The solution itself came to 0.99 W/(m K), as a mean over directions. That and the figures below may be far off, and count as no values. In our tests, crystals that were too anharmonic mostly came out at 0.4 to 0.9 times their measured conductivities, but CuI at 4 times. The force constants were fitted to the forces in 48 randomly displaced supercells, with Born charges found by perturbation theory with r²SCAN.", "By direction, the solution came to 0.90 W/(m K) in the plane of a and b, and 1.17 along c.", "The heat capacity is 2.81 MJ/(m³ K). In displacements as large as classical thermal motion's, the cubic forces are 19% of the harmonic ones. The strongest bonds set that figure, which says little of a loosely held atom. Over all the modes, most of which carry little heat, the phonons' widths are on average 9.0% of their frequencies, and would be 5.4% without four-phonon scattering. Four-phonon collisions make 23% of the scattering of those that carry the heat.", "Half of the heat is carried by phonons below 48 cm⁻¹, and nine tenths below 258, in a spectrum that reaches 1376 and whose widest gap runs from 961 to 1159. Half is carried by free paths of over 4.1 nm, in modes that hold 0.46% of the heat capacity. Half is carried by phonons that are faster than 2.7 km/s, and half by those that live longer than 1.4 ps. These medians follow whichever modes still carry the heat, so more scattering can raise them.", "By frequency, in steps of 50 cm⁻¹ from zero, the shares of the heat are 50, 25, 6, 4, 4, 4, 2 and 3%, with 3% above 400. By branch, counted from the lowest at each wavevector, the first 6 carry 31, 32, 9, 0, 1 and 1%, and the other 90 together 26%.", "These are the 8 modes with the largest shares of the heat on this mesh of 135 wavevectors, each with its number of equivalent wavevectors, its frequency, speed and lifetime, and their joint share: branch 2 at q = (1/3, 0, 0), ×6, 36 cm⁻¹, 3.4 km/s, 3.5 ps, 9.7%; branch 1 at q = (1/3, 0, 0), ×6, 29 cm⁻¹, 2.7 km/s, 3.9 ps, 6.9%; branch 2 at q = (0, 1/3, 1/5), ×6, 39 cm⁻¹, 2.9 km/s, 4.2 ps, 6.7%; branch 1 at q = (0, 1/3, 1/5), ×6, 36 cm⁻¹, 2.8 km/s, 3.5 ps, 5.4%; branch 3 at q = (1/3, 0, 0), ×6, 51 cm⁻¹, 4.2 km/s, 1.1 ps, 4.6%; branch 1 at q = (1/3, 0, 1/5), ×6, 39 cm⁻¹, 3.1 km/s, 2.2 ps, 4.0%; branch 1 at q = (0, 0, 1/5), ×2, 23 cm⁻¹, 3.2 km/s, 7.5 ps, 3.9%; branch 2 at q = (0, 0, 1/5), ×2, 23 cm⁻¹, 3.2 km/s, 7.5 ps, 3.9%. The modes nearest Γ also stand for the longer waves that the mesh misses, so their shares, and those of the lowest frequencies, depend on the mesh. The four-phonon rates are sampled at random, so the lifetime and share of a mode that is scattered mostly that way can be far off.", "It would be 13% higher without four-phonon scattering, 1% higher with one isotope of each element, and the same by relaxation times. Tunnelling between modes gives 61% of it, or 0.61 W/(m K), which is left out of the shares of the heat above. Our own correction for the longest sound waves, which phono3py's mesh samples poorly, gives 8% of the conductivity. In grains of 100 nm, whose walls scatter every phonon, it is 0.96 W/(m K), or 97% as much. Of the heat in those grains, tunnelling aside, half is carried below 51 cm⁻¹ and nine tenths below 265, and the lowest three branches carry 70%. With the bulk crystal's tunnelling, the conductivity within such a grain is 0.87 W/(m K) along a, 0.87 along b and 1.13 along c. Tunnelling isn't calculated again for the mean values without four-phonon scattering, with one isotope of each element and in grains, but is held at 0.61 W/(m K).", "By the fitted force constants, the lowest optical mode at Γ is 82 cm⁻¹, with 70% of its kinetic energy on Sr and 28% on O (17% on O1); and the lowest mode of the waves that double the cell, at q = (1/2, 0, 1/2), is 57 cm⁻¹, with 64% of its kinetic energy on Sr, 20% on O and 12% on Zr.", "At 600 K its phonons are strongly damped. Heat then also shifts their frequencies, which is left out, and can change the value by a third or more.", "A separate calculation of its harmonic spectrum, by frozen waves, found no imaginary mode at its own wavevectors."]}, "run_times": {"this_property": ["Drawing of randomly displaced supercells: 4 s on 4 vCPUs (AMD EPYC).", "r²SCAN single point, 50 runs: from 10 s (96 atoms, 4 k-points) to 67 s (160 atoms, 2×2×2 k-mesh) on 16 vCPUs (AMD EPYC), summing to 16 min.", "r²SCAN single point, 2 runs (96 atoms, 2 k-points): 21 to 23 s each on 4 vCPUs (AMD EPYC).", "r²SCAN DFPT permittivity and Born charges with their ground state (32 atoms, 3×3×3 k-mesh, further k-points of its own for the field's response): 20 s on 16 vCPUs (AMD EPYC).", "phono3py and FourPhonon, phonon Boltzmann transport with three-phonon scattering and randomly sampled four-phonon processes, after a fit of force constants to given forces (32 atoms, 135 three-phonon q-points): 4.7 min on 16 vCPUs (Intel Xeon).", "Together these used 5.8 vCPU-hours."]}}